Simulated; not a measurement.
{"formula": "MgGa2V3O8", "space_group": "C2/m", "property": "surface energy and band edges", "of": {"face": "(1 1 0)", "terminations": ["Ga, with 3 O at 0.58 Å beneath it as cut", "V, with Ga at 0.53 Å beneath it as cut"]}, "method": {"name": "r²SCAN on a slab, with HSE06 for the band edges that are marked so", "program": "dft", "known_error": "Magnets with a gap are untested, and on ten faces of other crystals ionisation energies were on average 0.8 eV too low in r²SCAN and 0.4 eV off in HSE06, and up to 1.7 and 1.1 too low."}, "notes": ["The slab was started in the crystal's magnetic order, and no other was tried at the face.", "The band edges given are the crystal's own.", "The surface stress is rough: in our test on one face of a metal, it went from 0.8 to 1.9 N/m with the mesh and the thickness.", "The moments are sizes, for each element's outermost atoms, however deep those lie. Each is within a sphere whose radius is about 0.4 of its atom's shortest bond, so a change in that bond at the face changes the value by that alone.", "The cut breaks 9.9 V–O (2.03 to 2.08 Å) and 6.6 Ga–O (1.86 Å) bonds per nm², for the two new faces together.", "The slab's two sides differ, so its energy and stress are their means, and any pair of numbers is in the order of the terminations.", "The slab's atoms weren't shaken in DFT, so any distortion that orders the orbitals at the face may have been missed. In our tests with a U on six faces whose ions have a choice of orbitals, shaking lowered two surface energies, by 12 and 23%.", "The slab is bare and stoichiometric. A learned potential (PET-OMat) chose its cut and starting positions, from which r²SCAN relaxed it, with its middle held. A reconstruction may have been missed.", "The remaining notes are on the crystal's structure and ground state.", "r²SCAN can choose the wrong magnetic order, or give one to a crystal that really has none."], "caution": "Some of these results are doubtful; see the notes after them.", "values": {"mean_surface_energy_J_per_m2": 1.75, "ionisation_energy_eV": [4.64, 4.27], "electron_affinity_eV": [4.22, 3.85], "ionisation_energy_hse06_eV": [5.33, 4.67], "electron_affinity_hse06_eV": [3.69, 3.03], "work_function_eV": [4.47, 4.11], "mean_tensile_surface_stress_averaged_over_directions_N_per_m": 0.3, "outer_atoms_move_out_from_slab_middle_A": [{"Ga": -0.48}, {"V": -0.16}], "moment_within_spheres_of_topmost_atoms_μB": [{"V": 1.27}, {"V": 1.74}], "their_moment_within_spheres_in_the_crystal_μB": [{"V": 1.7}, {"V": 1.65}]}, "structure": {"cell": {"a": 10.129, "b": 5.835, "c": 5.925, "beta": 124.38}, "sites": [["Mg", "2a", 0, 0, 0], ["Ga", "4i", 0.3768, 0, 0.13], ["V", "2c", 0, 0, 0.5], ["V", "4f", 0.25, 0.25, 0.5], ["O", "4i", 0.245, 0, 0.2555], ["O", "4i", 0.2463, 0, 0.7412], ["O", "8j", 0.004, 0.2408, 0.2545]], "relaxed_in": "r²SCAN", "starting_structure": "a guess, made by putting other elements into another crystal's structure, and relaxing or resizing it with learned potentials", "slab": {"atoms": 140, "thickness_A": 23.9, "surface_cell": {"a": 5.97, "b": 10.13, "gamma": 89.0}}}, "ground_state": {"method": "r²SCAN", "program": "dft", "energy_above_hull_meV_per_atom": 0, "magnetic_order": "antiferromagnetic"}, "notes_on_the_results": {"notes": ["The slab has no gap. That may be because its faces have states of their own or charge passes between them, but also because its d or f electrons have filled other orbitals than in the crystal, so all its values are doubtful.", "HSE06 was run on a mesh that is coarse for a slab with no gap, so its band edges are less sure.", "In r²SCAN+U (U = 1 eV on V) the crystal is a metal. Here it's relaxed and cut without the U, which our slabs keep only for closed shells, or for magnets with a clear gap. The slab's d or f electrons may still have settled in other orbitals than the crystal's, which isn't checked directly.", "Another cut of this face gives 1.77 J/m², as the mean of its two sides.", "The remaining notes are on the crystal's structure and ground state.", "The crystal's structure is within 0.1 Å of space group R-3m.", "In its magnetic order, a distortion strains the crystal by up to 0.6% and shifts atoms by up to 0.05 Å, which is averaged out in the structure that is given.", "Without a U, the gap in r²SCAN of a compound with moments on an open d shell can be several times too narrow."]}, "run_times": {"this_property": ["The learned potential PET-OMat, first guess at the structure, which DFT may not use (28 atoms): 10 s on 4 vCPUs (AMD EPYC).", "The learned potential PET-OMat, screening and relaxations of candidate slabs, 4 runs: from 1.9 min (at most 96 atoms, 1 face) to 11 min (at most 200 atoms, 7 faces) on 16 vCPUs (AMD EPYC), summing to 25 min.", "r²SCAN single point, 28 runs (spin-polarised): from 22 s (28 atoms, 5×5×5 k-mesh) to 27 min (84 atoms, 100 k-points, cell with vacuum) on 16 vCPUs, summing to 3.1 h.", "r²SCAN single point, 4 runs (140 atoms, 60 k-points, spin-polarised, cell with vacuum): 14 to 31 min each on 32 vCPUs, summing to 99 min.", "r²SCAN relaxation in a fixed cell, 12 runs (spin-polarised, cell with vacuum): from 2.4 min (84 atoms, 12 k-points, 7 steps) to 11 min (84 atoms, 28 k-points, 6 steps) on 16 vCPUs, summing to 63 min.", "r²SCAN relaxation in a fixed cell, 2 runs (140 atoms, 28 k-points, spin-polarised, cell with vacuum): 24 min (7 steps) and 29 min (6 steps) on 32 vCPUs (Intel Xeon).", "r²SCAN single point with band energies, 6 runs (spin-polarised): from 10 s (28 atoms, 24 k-points, bands at 1 k-point) to 16 min (140 atoms, 15 k-points, bands at 22 k-points, cell with vacuum) on 16 vCPUs, summing to 36 min.", "r²SCAN single point with band energies (140 atoms, 60 k-points, bands at 22 k-points, spin-polarised, cell with vacuum): 39 min on 32 vCPUs (Intel Xeon).", "HSE06 single point with band energies (28 atoms, 24 k-points, bands at 2 k-points, spin-polarised): 3.0 min on 16 vCPUs (Intel Xeon).", "HSE06 single point, 4 runs (spin-polarised, cell with vacuum): from 5.0 min (56 atoms, 9 k-points) to 12 min (84 atoms, 6 k-points) on 16 vCPUs, summing to 36 min.", "HSE06 single point, 2 runs (84 atoms, 8 k-points, spin-polarised, cell with vacuum): 18 to 19 min each on 32 vCPUs.", "Together these used 215 vCPU-hours.", "These runs were for 6 cuts of its faces together."]}}